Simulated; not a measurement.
{"formula": "BaSrZn2", "space_group": "R3m", "property": "one free layer's structure and bands, and the energy to peel it off the crystal", "method": {"name": "r²SCAN+rVV10", "program": "dft", "known_error": "In our tests its exfoliation energies lay within the wide scatter of measurements for three crystals and 35% under the one measurement for a fourth, and of gapless layers only graphene has been compared, whose work function it put 0.3 eV too low."}, "notes": ["The layer is polar, so its work functions are for its lower face and then its upper one, by the heights in its structure.", "The layer's values leave out spin–orbit coupling.", "The layer was relaxed with about 14 Å of vacuum between its images, keeping its symmetry, and wasn't tested for distortions or unstable vibrations. Its cell is converged to about 0.3% by its stress, with any steps made between relaxations in fixed cells.", "The space group and the ground state are the bulk crystal's, as are the sizes of the errors in the later notes, though their warnings about the method hold for the layer too."], "caution": "Some of these results are doubtful; see the notes after them.", "values": {"exfoliation_energy_meV_per_Å2": 30.7, "exfoliation_energy_meV_per_atom": 138, "layer_band_gap_eV": 0.0, "layer_states_at_fermi_level_per_eV_per_atom": 0.6, "layer_work_function_eV": [2.47, 2.55], "layer_step_in_vacuum_level_eV": 0.08, "layer_magnetic_order": null, "layer_thickness_between_outermost_nuclei_Å": 4.03, "layer_strain_when_freed_percent": 0.6, "layer_spacing_in_the_crystal_Å": 8.1, "shortest_contact_between_layers_Å": 4.74}, "structure": {"free_layer": {"layer_group_in_its_standard_setting": "p6mm", "cell": {"a": 4.578, "b": 4.578, "gamma": 120.0}, "columns": ["element", "x", "y", "height_Å"], "atoms": [["Ba", 0.0, 0.0, -2.014], ["Sr", 0.0, 0.0, 2.014], ["Zn", 0.3333, 0.6667, 0.102], ["Zn", 0.6667, 0.3333, 0.102]], "relaxed_in": "r²SCAN+rVV10"}, "bulk_crystal": {"cell": {"a": 4.552, "c": 24.293}, "sites": [["Ba", "3a", 0, 0, 0], ["Sr", "3a", 0, 0, 0.171], ["Zn", "3a", 0, 0, 0.4229], ["Zn", "3a", 0, 0, 0.7567]], "relaxed_in": "r²SCAN+rVV10", "starting_structure": "a calculated one from the Alexandria database"}}, "ground_state": {"method": "r²SCAN+rVV10", "program": "dft", "energy_above_hull_meV_per_atom": 0, "magnetic_order": "ferromagnetic", "kind_of_order_is_decided_in_this_method": false}, "notes_on_the_results": {"notes": ["Those differ slightly, which adds to the error of any difference between the runs, and can by itself fail a check.", "The crystal's moments died in the free layer, and its values are without them. But its runs passed through a lower state on the way, so it may well be magnetic, and no order is given.", "The shortest contact between the crystal's layers is Ba–Sr, which may be partly a chemical bond, unlike those in the van der Waals crystals of our tests.", "The remaining notes are on the crystal's structure and ground state.", "The magnetic order is undecided, since no order with opposed spins was tried. DFT often gives a metal weak moments that the real one lacks, so this one's may not be real."]}, "run_times": {"this_property": ["r²SCAN+rVV10 single point, 2 runs (4 atoms, 1,296 k-points, spin-polarised): 62 s to 2.1 min each on 16 vCPUs (AMD EPYC).", "r²SCAN+rVV10 single point, 4 runs (4 atoms, 144 k-points, cell with vacuum): from 23 s to 1.8 min (spin-polarised) on 4 vCPUs (AMD EPYC), summing to 5.1 min.", "r²SCAN+rVV10 relaxation in a fixed cell, 3 runs (4 atoms, 144 k-points, spin-polarised, cell with vacuum): from 49 s (3 steps) to 74 s (4 steps) on 16 vCPUs (AMD EPYC), summing to 2.9 min.", "r²SCAN+rVV10 single point with band energies (4 atoms, 144 k-points, bands at 78 k-points, cell with vacuum): 39 s on 4 vCPUs (AMD EPYC).", "Together these used 2.0 vCPU-hours."]}}